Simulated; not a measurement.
{"film": "HfN", "face": "HfN(100)", "precursor": "HfI4", "co_reactants": ["(CH3)2NNH2"], "about": "A calculated cycle of thermal atomic layer deposition (ALD), in growth on one face of the film itself, so it says nothing of nucleation on another material. Its values are calculated, and use a measurement only where they say so. The precursor and the process may never have been tried, and volatility wasn't calculated. * marks an adsorbed species, (g) a gas and (s) a solid. Formulas show which atoms are joined, and no multiple bonds.", "caveat": "In rev-vdW-DF2's tests of this slab with Cl, CO and an adatom, a finer k-mesh than the energies' moved an energy of adsorption by up to 0.02 eV (1.1%), a wider cell (where the site was the same) by 0.01 eV (0.6%), and more held layers by 0.07 eV (3.0%), where the percentages are of those energies' mean size. Its low work function can bring the program's warning of density in the vacuum, but 7.5 Å more vacuum moved the energies of NH₃, NH₂ and Br by at most 0.001 eV (0.1% of their binding). Vibrations are taken on a rigid slab, so by the reduced mass the stretch of a bond to one of its N, other than H's, can be a quarter or more too low.", "series": ["Thermal ALD on HfN(100) with (CH3)2NNH2, in which the metal's precursor changes", "Thermal ALD on HfN(100) from HfI4, in which the co-reactant changes", "Thermal ALD from HfI4 and (CH3)2NNH2, in which the film or its face changes"], "conditions": "HfI4 at 10 Pa for 2 s, then (CH3)2NNH2 at 100 Pa for 10 s, each followed by 5 s in vacuum.", "method": {"slab": "The slab was cut from the crystal at rev-vdW-DF2's lattice (a = 4.529 Å), and is 6.9 Å thick, with its lowest 50% of atoms held and Hf and N outermost. In rev-vdW-DF2 it had the lowest surface energy of 6 endings with the film's own formula, of 6 low-index faces that aren't polar, each in its smallest cell.", "dft": "Plane-wave PAW DFT in our DFT code. Each adsorbed fragment and each step was calculated alone on a slab about 11 to 14 Å wide. Learned potentials proposed poses and paths, and rev-vdW-DF2 gave the structures and the adsorbates' harmonic vibrations. r²SCAN+rVV10, optB88-vdW and RPBE are single points on those. optB88-vdW is close kin to rev-vdW-DF2, so their agreement shows little. RPBE has no dispersion, and can leave a molecule unbound on those structures, which acts as a false barrier to its landing, so its kinetics means little for bulky precursors.", "network": "The steps were listed by rule: the loss of each ligand, the scissions of small fragments, chosen transfers of H and of ligands, and the ways to volatile products. A step outside that list may be faster. A metal complex or silane that any of our cycles doses is taken only in the pose in which it lands, even where a step makes it on the face. Some have a form that is lower by 0.2 to about 2 eV, so such a step can be far too slow. A larger ligand breaks down only by the one or two routes that a rough search with the learned potential PET-MAD found easiest, and takes H in one order. That choice matters: for one Ru precursor, adding other cycles' carbon fragments cut the growth 7 to 600 times, and the precursor's own deposition thousands of times. On a nitride the metal can also take one NH3, or a fragment of it, which may have fewer H as ligands leave. It keeps that while its other ligands leave in one assumed order. The metal and its N then join a nitride as at a kink, bare or with one adsorbed O, or in the further run with one halogen, and nitrides can grow in every run. No N bridges two adsorbed metal atoms, and the slab's own N can be bonded to, but leaves only by way of the solid. An amine or a hydrazine gives the metal N only by breaking on the face. For crowding, species with only N, H and the metal count as a co-reactant's, whichever reactant brought their N.", "rates": "Harmonic transition-state theory, on the adsorbates' own modes less a saddle's lowest, with those under 50 cm⁻¹ raised to that, and ideal gases with their full entropy. There's no tunnelling, and equivalent paths count once. Diffusion and a molecule's landing in its adsorbed state are assumed to have no barrier. An atom joins or leaves a solid, with no barrier, as a bare adatom. On a flat face a lone one usually lies well above the solid, so the last ligand may leave more easily at a real step or island. A metal atom can also do so with one of the face's O, as at a kink, and in a further run with one halogen. Either can give etching, which may or may not be real. Where DFT's layers of a compound film's own elements, or of Al or Zn, gather into islands, atoms also pass straight between those and the solids, which can speed etching as well as growth, though a step's values are a lone adatom's. Other atoms first have to leave theirs.", "simulation": "Our own mean-field rate equations, with 15 sites a nm² and nothing fitted to measurements, ran from the clean face for up to 100 cycles. Residues can go on building up for thousands, so even a growth that isn't marked as still changing may later fall, or stop. By-products never return, one with a metal, Si or B but no C or H leaves no faster than its vapour pressure in that functional allows (where it isn't also a reactant, and the calculated solids and 100 Pa of O2 can make it up; RPBE's is often many powers of ten above the others', and can give false etching), and the face keeps its structure. In a cycle, residues stay on top and block the face, and a solid that their chemical potentials favour is only noted. The precursor was also run by itself, on the steps that all its cycles on this face share, and once more with its metal's carbides, nitrides, oxides and phosphides free to grow and one atomic layer of the film within reach. Any carbon of its own can also become graphite, with no barrier, in a third such run, and in no other. In those three its own O, and its N except on a nitride, are crowded as its other fragments are. No other solid has a surface of its own, so the model can miss the growth of an oxide that ends a real window. The cycles ended sooner only where they repeated exactly, or were very slow to integrate. Any others are marked as still changing if their deposit varied by over 5% plus 0.005 atoms a nm² in the last 30, unless they swing. A swing's mean can depend on the time steps. The metal and each calculated compound of the film's two elements can grow, with no barrier to nucleation or to mixing, though a bare metal atom reaches a compound only through its pure solid, and one atomic layer of the earlier film can react in each cycle, or in the whole of a reactant's run by itself. Many windows rest on that depth. Bare foreign adatoms that are under 1e-20 a site name no solid, unless the face also holds islands of them, or bare carbon chains.", "crowding": "A fragment's binding weakens as in DFT's layers of it, or of one with the same two or more atoms other than H, and steeply beyond the densest, which a small cell can make too sharp for a large ligand. Any other, and NH3, is raised by the layer's spreading pressure times its van der Waals footprint, and if it's volatile by at most its binding. Any attraction in DFT's layers is left out, unless single atoms gather into islands. A gas with a calculated vapour pressure counts as volatile above 1e-4 Pa, a sharp switch that can itself start or stop the growth. Only this cycle's own layers lend their curves, so another cycle on this face may crowd the same fragment differently. A molecule that may lie on top of the layer takes almost no room, so one that evaporates slowly can pile up past a layer. A metal complex's saddle is raised as its reactants are, and any other by the mean of its two sides. There are no hydrogen bonds between unlike species, so NH3 and H2O are hindered too much. In 5678 of our rev-vdW-DF2 calculations of a fragment or a saddle in a layer of another, made after this rule was chosen, the mean rise was 0.52 eV, and 0.80 eV by this rule, whose mean error was 0.50 eV (77% of the rises' mean size). 40% of those layers were of O, CO, Cl or F, and 75% on pure metals. A full layer can jam, since a step's products need their whole size in it, which can give a false lack of growth. Growth can be very sensitive to those sizes: making one residue 7% smaller cut one cycle's a hundredfold, and giving fragments that differ only in H their own sizes, in place of one, moved some onsets by over 200 K, in several functionals alike. The model also assumes that H crowds only H, that bare metal atoms crowd only each other, that a co-reactant's own O, N, halogen, Si, B, Al or Zn species crowd only each other (but for O beside a halide or oxide precursor), and that all the rest crowd each other. In DFT's layers those groups do crowd each other. The assumption stands in for a real layer's defects and for reactions on top of it, so the groups' amounts can add up to more than a real face holds. One further run has a single group. Where a layer was calculated in two cells, and its lone fragment binds more strongly in the wider one than in the narrower, that gain is left out, as is any smaller repulsion."}, "checks_against_measurements": ["This model missed our pass mark against published processes (70% of each outcome right, and temperatures within 50 K, better than guessing their median and 75% in order). So did an earlier version, whose cases guided its changes. It ran at its own doses, on flat faces, and is fitted to no case, but wasn't built blind to any. Growth counted, self-limited or not, at any temperature that the paper tried, unless one foreign solid stayed favoured. The figures are rev-vdW-DF2's. Its new cases are too few for a pass. Of 6 processes that grew the metal, it grew it in 3, but all of those are just old cases with one more dose. In 6 that grew an oxide or a nitride, it grew no metal, but nothing else either. For 7 precursors, its temperatures of decomposition were a mean 219 K from the published ones (42% of the absolute temperature; +162 K with its sign), or 120 K (23%; +40 K) if their carbon can become graphite, against 85 K for guessing their median. Many of the published ones are only upper bounds, and one is disputed. On the old cases, which are no test of the changes, it grew the metal in 19 of the 24 that did (RPBE in 4, and rev-vdW-DF2 in 2 if every adsorbate crowds every other), and wrongly in 3 of the 11 that didn't. It was off by 78 K (16%; +58 K) in 18 lowest reported temperatures of growth, against 47 K for guessing, and by 267 K (50%; +255 K) in 8 of decomposition, or 126 K (24%; +37 K) with graphite, against 86 K. Temperatures outside 50 to 650 °C count as those ends, and without graphite 9 of the 15 precursors didn't decompose below 650 °C. Most of the processes that grew the metal burn the ligands of Ru, Rh or Ir, and none confirms the model's growth from a chloride, or of a silicide or an aluminide.", "The model also missed our pass mark on published processes for Co, Cu, Ni, Pt, W and four nitrides, with no silicide or aluminide among them. They were listed beforehand, but the model was then changed after runs on closely related cycles, and a few weren't calculated. In rev-vdW-DF2 it grew the metal in 13 of 15 that did (7 if every adsorbate crowds every other, and 4 in RPBE), though two of those were only a Cu precursor's own decomposition. The count stayed at 13 until more of nitrogen's steps were added, which made it 14, but that came after these results had been seen, so the gain is no test. It grew the metal in just 2 of 12 more that had been set aside as poorer tests. It grew a conducting nitride in 2 of 10 that did, and only from 450 °C. Of 28 that gave an oxide, another nitride or nothing, it wrongly grew the conductor in 11 (4 with that crowding), and nothing in 14. With O₂ or O₃ as the only co-reactant, all 12 processes of Co, Cu, Ni and W really gave oxides, but it gave the metal in 7. It was off by a mean 122 K (23% of the absolute temperature; +89 K with its sign) in 11 lowest reported temperatures of growth, most of all on the nitrides, against 79 K for guessing their median. In 11 temperatures of decomposition, many only bounds and none on Cu or Ni, it was off by 264 K (51%; +264 K), or 135 K (26%; +84 K) with graphite, against 66 K. Those figures count as 650 °C the 2 that didn't grow below that, and the 7 that didn't decompose (1 with graphite).", "Against the tabulated enthalpies of 26 whole reactions of 12 precursors (halides, carbonyls and RuO₄), for each molecule of precursor, the mean absolute error was 1.57 eV (47% of the mean size) in rev-vdW-DF2, 1.59 (47%) in r²SCAN+rVV10, 1.94 (57%) in optB88-vdW and 1.76 (52%) in RPBE. Every one was too far uphill in every method, so the methods' spread doesn't show this error. VASP repeated three of them in all but RPBE, and was a further 0.05 to 0.36 eV uphill (2% to 13% of the error). In rev-vdW-DF2, 93 differences between them of over 0.3 eV (5.1 on average) were 15% off, and 95% had the right sign. So rev-vdW-DF2 missed our pass mark (0.5 eV and 15%). For 3 that burn two precursors' ligands, the mean absolute error was 5.53 eV (8.9% of the mean size) in rev-vdW-DF2, 4.46 (7.1%) in r²SCAN+rVV10, 5.67 (9.1%) in optB88-vdW and 4.88 (7.8%) in RPBE. So rev-vdW-DF2 missed our pass mark (the same).", "Against 15 barriers of small molecules on Ru, Rh, Ir and NiAl, derived from measurements (three are those of functionals that match molecular beams, one of them RPBE), the mean absolute error was 0.41 eV (46% of the mean size) in rev-vdW-DF2, 0.50 (55%) in r²SCAN+rVV10, 0.35 (39%) in optB88-vdW and 0.16 (18%) in RPBE. On average rev-vdW-DF2 put the 7 from the gas 0.56 eV (77%) too low, the 5 splittings on the surface 0.29 eV (31%) too low and the 3 recombinations 0.28 eV (22%) too high. In rev-vdW-DF2, 29 differences between them of over 0.2 eV (0.87 on average) were 58% off, and 86% had the right sign. So rev-vdW-DF2 missed our pass mark (0.2 eV and 25%, with differences under 50% off and 85% right in sign). RPBE met it. Trends between faces are barely tested. No measured case had a halogen, a precursor or a large ligand, or was on Mo or a silicide.", "Against 9 binding energies of H, O and small molecules on Ru, Rh and Ir, derived from measurements, the mean absolute error was 0.33 eV (29% of the mean size) in rev-vdW-DF2, 0.49 (43%) in r²SCAN+rVV10, 0.33 (29%) in optB88-vdW and 0.29 (25%) in RPBE. In rev-vdW-DF2, all of them were too strong. RPBE's error is mostly that of NH₃ and two alkanes, which it binds too weakly or not at all. In rev-vdW-DF2, 7 differences between them of over 0.2 eV (0.61 on average) were 25% off, and 100% had the right sign. So rev-vdW-DF2 missed our pass mark (0.2 eV and 25%, with differences under 50% off and 85% right in sign). Trends between faces are barely tested. No measured case had a halogen, a precursor or a large ligand, or was on Mo or a compound."], "this_network": {"fragments": 87, "steps": {"with a saddle": 152, "with no saddle on their lowest proposed path": 2, "with an estimated top": 16, "dropped, since a fragment of theirs falls apart by itself": 3, "left out for want of a value": 5}, "layers": 13, "left_out": ["Hf(NH2)(HI)I* → Hf(NH2)I* + HI*", "Hf(NH2)I4* + H* → Hf(NH2)I3* + HI*", "Hf(NH2)I2* + H* → Hf(NH2)I* + HI*", "Hf(NH)I2* → Hf(HI)NI*", "Hf(NH2)I* → Hf(HI)(NH)*"]}, "how_steps_are_given": "Each functional's list is the reaction energy and the barrier (electronic, in eV), and log10 of the rate constant per second at 200, 300 and 400 °C. All are for the bare face, and count from reactants that lie apart, so crowding changes them. A rate is the constant times each reactant's coverage, and a landing's is for one site at its dose's pressure. The bonds and the prefactor are rev-vdW-DF2's, and the prefactor goes with the electronic barrier at 300 °C. The lists of fastest steps rank only scissions, chosen transfers and desorption, and not additions or most other reverse steps, which may be faster.", "cycle": {"simulation": "rev-vdW-DF2's at 450 °C", "outcome": "self-limited growth, off the film's composition, with solid C favoured", "its last cycle's balance for each Hf atom, to two figures, without traces but with side reactions, which an endless supply of gas can make huge": "HfI4(g) + 7.3e+06 (CH3)2NNH2(g) → 0.33 Hf3N4(s) + 160 HN(CH3)2(g) + 7.2e+06 CH3NCH2(g) + 1.9 C2H4(g) + 1.1 CH3NH2(g) + 34000 CH2NH(g) + 0.22 CH3I(g) + 43000 HCN(g) + 3.2e+06 H2(g) + 1e+06 N2(g) + 530 CH3(g) + 2400 CH4(g) + 5.1e+06 NH3(g) + 3.8 HI(g)", "doubt": "For its gases to leave at 450 °C, the model's crowding has to weaken their binding: CH3I's by at least 1.0 eV. On a real face they may stay, or react in another way.", "route": "One closed route along that cycle's net flows, for one unit of Hf3N4. Others run beside it, so its net reaction needn't be the balance.", "net": {"reaction": "3 HfI4(g) + 4 (CH3)2NNH2(g) → Hf3N4(s) + 4 CH3NCH2(g) + 12 HI(g)", "electronic energy, and free energy at 200, 300 and 400 °C with each gas at 1 bar, in eV": {"rev-vdW-DF2": [5.12, -2.48, -3.66, -4.85], "r²SCAN+rVV10": [5.7, -1.9, -3.08, -4.27], "optB88-vdW": [5.22, -2.38, -3.56, -4.75], "RPBE": [6.6, -1.0, -2.18, -3.37]}, "agreement": "The functionals agree on the sign at 300 °C, where they differ by up to 1.48 eV, or 47% of its mean size."}, "doses": [{"dose": "HfI4", "sum": "3 HfI4(g) → 3 HfI4*", "steps": [{"step": "HfI4(g) → HfI4*", "times": "3", "rev-vdW-DF2": [-4.8, 0.0, 3.5, 3.4, 3.4], "r²SCAN+rVV10": [-5.5, 0.0, 3.5, 3.4, 3.4], "optB88-vdW": [-4.97, 0.0, 3.5, 3.4, 3.4], "RPBE": [-2.73, 0.0, 3.5, 3.4, 3.4]}]}, {"dose": "(CH3)2NNH2", "sum": "3 HfI4* + 4 (CH3)2NNH2(g) → Hf3N4(s) + 4 CH3NCH2(g) + 12 HI(g)", "steps": [{"step": "(CH3)2NNH2(g) → (CH3)2NNH2*", "times": "4", "rev-vdW-DF2": [-1.43, 0.0, 5.0, 5.0, 4.9], "r²SCAN+rVV10": [-1.62, 0.0, 5.0, 5.0, 4.9], "optB88-vdW": [-1.54, 0.0, 5.0, 5.0, 4.9], "RPBE": [-0.29, 0.0, 2.4, 2.1, 1.9]}, {"step": "(CH3)2NNH2* → CH3N(CH3)NH* + H*", "times": "2", "rev-vdW-DF2": [-0.84, 0.62, 7.7, 8.6, 9.2], "r²SCAN+rVV10": [-1.16, 0.58, 8.0, 8.8, 9.4], "optB88-vdW": [-1.01, 0.65, 7.3, 8.2, 8.9], "RPBE": [-1.01, 0.66, 7.2, 8.2, 8.9], "bonds_at_the_saddle": "N–H 1.39 Å", "log10_prefactor": 14.0}, {"step": "(CH3)2NNH2* → N(CH3)2* + NH2*", "times": "2", "rev-vdW-DF2": [-2.49, 0.25, 11.4, 11.8, 12.1], "r²SCAN+rVV10": [-2.87, 0.29, 11.1, 11.5, 11.8], "optB88-vdW": [-2.67, 0.2, 11.9, 12.2, 12.4], "RPBE": [-2.81, 0.24, 11.5, 11.9, 12.1], "bonds_at_the_saddle": "N–N 1.72 Å", "log10_prefactor": 14.0}, {"step": "CH3N(CH3)NH* → N(CH3)2* + NH*", "times": "2", "rev-vdW-DF2": [-1.0, 0.79, 6.0, 7.4, 8.3], "r²SCAN+rVV10": [-1.3, 0.76, 6.3, 7.6, 8.5], "optB88-vdW": [-1.19, 0.7, 6.9, 8.1, 9.0], "RPBE": [-1.46, 0.74, 6.5, 7.8, 8.7], "bonds_at_the_saddle": "N–N 1.93 Å", "log10_prefactor": 14.3}, {"step": "N(CH3)2* → CH3NCH2* + H*", "times": "4", "rev-vdW-DF2": [0.17, 0.8, 4.2, 5.6, 6.5], "r²SCAN+rVV10": [-0.11, 0.85, 3.7, 5.1, 6.1], "optB88-vdW": [0.03, 0.78, 4.5, 5.8, 6.7], "RPBE": [0.11, 0.99, 2.2, 3.9, 5.1], "bonds_at_the_saddle": "C–H 2.09 Å", "log10_prefactor": 12.6}, {"step": "CH3NCH2* → CH3NCH2(g)", "times": "4", "rev-vdW-DF2": [1.97, 1.97, -3.6, 0.0, 2.5], "r²SCAN+rVV10": [2.43, 2.43, -8.5, -4.1, -1.0], "optB88-vdW": [2.15, 2.15, -5.5, -1.6, 1.1], "RPBE": [1.34, 1.34, 3.1, 5.5, 7.2], "log10_prefactor": 17.3}, {"step": "2 NH* → NH2* + N*", "rev-vdW-DF2": [0.31, 0.72, 5.0, 6.1, 6.9], "r²SCAN+rVV10": [0.36, 0.76, 4.6, 5.8, 6.7], "optB88-vdW": [0.39, 0.82, 3.9, 5.3, 6.2], "RPBE": [0.72, 1.11, 0.9, 2.7, 4.0], "bonds_at_the_saddle": "N–H 1.33 Å, N–H 1.31 Å", "log10_prefactor": 12.5}, {"step": "HfI4* + NH2* → Hf(NH2)I4*", "times": "3", "rev-vdW-DF2": [0.08, 1.1, 1.3, 3.4, 4.8], "r²SCAN+rVV10": [0.12, 1.2, 0.2, 2.4, 4.0], "optB88-vdW": [0.09, 1.09, 1.4, 3.4, 4.8], "RPBE": [-0.14, 0.92, 3.2, 4.9, 6.1], "bonds_at_the_saddle": "Hf–N 2.95 Å", "log10_prefactor": 13.0}, {"step": "Hf(NH2)I4* → Hf(NH2)I3* + I*", "times": "3", "rev-vdW-DF2": [-0.9, 0.28, 9.5, 10.1, 10.4], "r²SCAN+rVV10": [-1.03, 0.25, 9.8, 10.3, 10.6], "optB88-vdW": [-0.92, 0.23, 10.0, 10.5, 10.8], "RPBE": [-0.88, 0.28, 9.6, 10.1, 10.5], "bonds_at_the_saddle": "Hf–I 4.20 Å", "log10_prefactor": 12.5}, {"step": "Hf(NH2)I3* → Hf(NH)I3* + H*", "times": "3", "rev-vdW-DF2": [-0.27, 1.35, 0.5, 2.7, 4.3], "r²SCAN+rVV10": [-0.5, 1.38, 0.1, 2.4, 4.0], "optB88-vdW": [-0.42, 1.34, 0.6, 2.8, 4.4], "RPBE": [-0.41, 1.42, -0.2, 2.1, 3.8], "bonds_at_the_saddle": "N–H 1.49 Å", "log10_prefactor": 14.6}, {"step": "Hf(NH)I3* → Hf(NH)I2* + I*", "times": "3", "rev-vdW-DF2": [0.54, 0.63, 5.9, 7.1, 7.9], "r²SCAN+rVV10": [0.36, 0.66, 5.7, 6.9, 7.8], "optB88-vdW": [0.49, 0.6, 6.3, 7.4, 8.2], "RPBE": [0.24, 0.57, 6.7, 7.7, 8.5], "bonds_at_the_saddle": "Hf–I 5.18 Å", "log10_prefactor": 12.7}, {"step": "Hf(NH)I2* → HfNI2* + H*", "times": "3", "rev-vdW-DF2": [0.03, 0.95, 3.7, 5.3, 6.4], "r²SCAN+rVV10": [-0.02, 1.0, 3.1, 4.8, 6.0], "optB88-vdW": [-0.08, 0.96, 3.6, 5.2, 6.3], "RPBE": [-0.07, 1.01, 3.0, 4.7, 5.9], "bonds_at_the_saddle": "N–H 1.38 Å", "log10_prefactor": 13.6}, {"step": "HfNI2* → HfNI* + I*", "times": "3", "rev-vdW-DF2": [0.4, 0.73, 5.0, 6.4, 7.3], "r²SCAN+rVV10": [0.23, 0.61, 6.3, 7.4, 8.2], "optB88-vdW": [0.31, 0.66, 5.7, 6.9, 7.8], "RPBE": [0.19, 0.73, 4.9, 6.3, 7.3], "bonds_at_the_saddle": "Hf–I 3.66 Å", "log10_prefactor": 12.8}, {"step": "HfNI* → HfN* + I*", "times": "3", "rev-vdW-DF2": [0.33, 0.46, 7.4, 8.3, 8.9], "r²SCAN+rVV10": [0.35, 0.54, 6.5, 7.6, 8.3], "optB88-vdW": [0.3, 0.44, 7.6, 8.5, 9.0], "RPBE": [0.22, 0.47, 7.3, 8.2, 8.8], "bonds_at_the_saddle": "Hf–I 5.57 Å", "log10_prefactor": 12.3}, {"step": "HfN* → HfN(s), as at a kink, with no saddle by assumption", "times": "3", "reaction_energy_eV": {"rev-vdW-DF2": -3.27, "r²SCAN+rVV10": -3.31, "optB88-vdW": -3.12, "RPBE": -2.89}}, {"step": "3 HfN(s) + N* → Hf3N4(s)", "reaction_energy_eV": {"rev-vdW-DF2": -1.29, "r²SCAN+rVV10": -1.35, "optB88-vdW": -1.24, "RPBE": -0.97}}, {"step": "H* + I* → HI(g)", "times": "12", "note": "No minimum was found for HI*, whose pieces stand for it.", "rev-vdW-DF2": [2.96, 2.96, -15.9, -10.6, -6.8], "r²SCAN+rVV10": [3.54, 3.54, -22.1, -15.7, -11.1], "optB88-vdW": [3.18, 3.18, -18.3, -12.5, -8.5], "RPBE": [2.68, 2.68, -13.0, -8.2, -4.7], "log10_prefactor": 15.4}]}]}, "competing_reactions": {"fastest_steps_of_each_reactant_and_ligand": {"HfI4*": [{"step": "HfI4* → HfI3* + I*", "rev-vdW-DF2": [0.51, 0.72, 5.1, 6.5, 7.4], "r²SCAN+rVV10": [0.3, 0.59, 6.5, 7.6, 8.4], "optB88-vdW": [0.45, 0.67, 5.7, 7.0, 7.9], "RPBE": [0.16, 0.63, 6.1, 7.3, 8.1], "bonds_at_the_saddle": "Hf–I 4.25 Å", "log10_prefactor": 12.8}, {"step": "HfI4* + H* → HfI3* + H* + I*", "note": "No minimum was found for HI*, whose pieces stand for it.", "rev-vdW-DF2": [0.51, 2.67, -14.4, -9.5, -6.1], "r²SCAN+rVV10": [0.3, 2.96, -17.6, -12.1, -8.3], "optB88-vdW": [0.45, 2.74, -15.2, -10.2, -6.6], "RPBE": [0.16, 2.6, -13.7, -8.9, -5.5], "bonds_at_the_saddle": "Hf–I 4.86 Å, I–H 1.79 Å", "log10_prefactor": 13.9}, {"step": "HfI4* → HfI4(g)", "rev-vdW-DF2": [4.8, 4.8, -31.9, -23.2, -17.1], "r²SCAN+rVV10": [5.5, 5.5, -39.3, -29.3, -22.3], "optB88-vdW": [4.97, 4.97, -33.6, -24.6, -18.3], "RPBE": [2.73, 2.73, -9.8, -4.9, -1.5], "log10_prefactor": 19.1}], "(CH3)2NNH2*": [{"step": "(CH3)2NNH2* → N(CH3)2* + NH2*", "values": "as above"}, {"step": "(CH3)2NNH2* → CH3N(CH3)NH* + H*", "values": "as above"}, {"step": "(CH3)2NNH2* → (CH3)2NNH2(g)", "rev-vdW-DF2": [1.43, 1.43, 3.5, 6.0, 7.7], "r²SCAN+rVV10": [1.62, 1.62, 1.4, 4.2, 6.2], "optB88-vdW": [1.54, 1.54, 2.3, 5.0, 6.8], "RPBE": [0.29, 0.29, 13.0, 13.1, 13.1], "log10_prefactor": 18.5}]}, "the_precursor_alone": {"about": "One dose and purge of the precursor on the clean face at 400 °C, in rev-vdW-DF2's simulation.", "gases_given_off_less_taken_up_per_nm2": {"HfI4(g)": -1.8}, "left_on_each_nm2": {"HfI4*": 1.7, "I*": 0.52, "Hf*": 0.13}, "one_of_its_routes": "HfI4(g) → HfI4*", "steps": [{"step": "HfI4(g) → HfI4*", "values": "as above"}]}, "by_thermodynamics": {"about": "Each reactant's most favourable overall reaction by itself or with the film, whatever its rate, among the calculated solids and this network's gases, by rev-vdW-DF2's free energy at 300 °C.", "HfI4": "none", "(CH3)2NNH2": {"reaction": "6 HfN(s) + (CH3)2NNH2(g) → 2 Hf3N4(s) + 2 CH4(g)", "electronic energy, and free energy at 200, 300 and 400 °C with each gas at 1 bar, in eV": {"rev-vdW-DF2": [-3.54, -4.15, -4.24, -4.33], "r²SCAN+rVV10": [-4.45, -5.06, -5.15, -5.24], "optB88-vdW": [-3.92, -4.53, -4.62, -4.71], "RPBE": [-3.03, -3.64, -3.73, -3.82]}, "agreement": "The functionals agree on the sign at 300 °C, where they differ by up to 1.42 eV, or 32% of its mean size."}}, "decomposition_in_the_gas": {"method": "Single points in Gaussian bases in our DFT code, on PBE0-D3(BJ) structures, for the single steps that a search with the learned potential OrbMol-v2 found likeliest. Saddles have transition-state theory's rates, and bonds that break without one a ceiling, from rejoining at every collision. The rates are for 10 Pa of the vapour in 100 Pa of N2, and are forward ones alone, so less is lost where the products rejoin. Surfaces, chains and routes of several steps aren't counted, and can be far faster. Against 5 measured rates of silanes' and aluminium alkyls' eliminations at high pressure, the rates were off by a mean factor of 18.1 in ωB97M-V, 19.8 in PBE0-D3(BJ) and 86.0 in r²SCAN-D4. As free-energy barriers, in ωB97M-V, 8 differences between them of over 0.2 eV (0.68 on average) were 29% off, and 100% had the right sign. So ωB97M-V missed our pass mark (tenfold, with differences under 50% off and 85% right in sign). No transition metal's rate was checked, nor the slowing at low pressure. These rates aren't in the simulation.", "HfI4": {"fastest_at_400_°C": "HfI4 → HfI3 + I", "log10 of a ceiling on the calculated channels' forward rate per second at 200, 300 and 400 °C": {"ωB97M-V": [-20.1, -14.1, -10.0], "PBE0-D3(BJ)": [-21.8, -15.4, -11.1], "r²SCAN-D4": [-21.5, -15.2, -10.9], "ωB97M(2)": [-22.6, -16.1, -11.7], "CCSD(T)": [-22.4, -15.9, -11.5]}}, "(CH3)2NNH2": {"fastest_at_400_°C": "(CH3)2NNH2 → N(CH3)2 + NH2", "log10 of a ceiling on the calculated channels' forward rate per second at 200, 300 and 400 °C": {"ωB97M-V": [-9.6, -4.9, -1.7], "PBE0-D3(BJ)": [-8.5, -4.0, -1.1], "r²SCAN-D4": [-6.3, -2.5, 0.1], "ωB97M(2)": [-10.2, -5.3, -2.0], "CCSD(T)": [-9.4, -4.7, -1.6]}}}}, "simulated_growth": {"about": "Simulated every 25 °C. Growth is the metal's atoms a nm² in the last cycle, and counts from 0.15. It's unlimited, as in chemical vapour deposition, if it's over 30 or if a dose of the precursor by itself still deposits over a quarter as much after 200 to 1,900 s of it, on the shared steps, which lack any traps or routes that this cycle's add. That deposit may then still be changing, by tenfold or more. What one reactant deposits otherwise is named at about that share, and etching is a net loss of the metal. Such rates assume an endless supply of gas. Self-limited growth needn't be saturated, since the cycle may clear the residues that stop a reactant by itself. A window is where growth is self-limited, the metal's share of the deposit is within 9 at.% of the film's, the precursor doesn't go on depositing with its residues, and no foreign solid is named. One is named only if it's favoured at the end of every dose (in unlimited growth, of the precursor's), among the elements and the incomplete set of compounds, nearly all binary, that were calculated. The face also has to hold over one atom a nm² of each of its foreign elements, even if only in whole ligands, so a solid may be favoured within a window too. Of several, the one that gains most for each of its atoms is named, though another may be more stable. Here a deposit with over 7 N for 6 Hf is off the film's composition too, since Hf3N4 would otherwise count as HfN. All four functionals put every checked deposition from a halide, a carbonyl or RuO4 too far uphill, by about half of its enthalpy's mean size, so a lack of growth, or etching, may be false even where they agree.", "doubt": "On a nitride the model has only some of the states through which a real cycle may run, and the metal has to lose its halogens and organic ligands before it joins the film. That can decide the outcome, so a lack of growth may be false. In rev-vdW-DF2 a deposit of another composition grows at 450 to 650 °C, which doesn't count as the film. At 450 °C the solids gain 1.3 N for each Hf.", "rev-vdW-DF2": {"outcomes": {"50 to 425 °C": "no growth of HfN", "450 to 625 °C": "self-limited growth, off the film's composition, with solid C favoured", "650 °C": "unlimited growth, off the film's composition, with solid C favoured"}, "°C": [100, 150, 200, 250, 300, 350, 400], "Hf in a cycle": [0, 0, 0, 0, 0, 0.033, 0.068], "N in a cycle": [0.0062, 0, 0, 0, 0.005, 0.044, 0.091], "Hf from the precursor alone": [0, 0, 0, 0, 0, 0, 0], "at_400_°C_where_the_cycles_give_no_growth": {"left_on_each_nm2": {"I*": 4.3, "CN*": 0.53}, "most_limiting_step": "H* + I* → HI(g), in the dose and purge of (CH3)2NNH2. Its barrier on the bare face is 2.96 eV. Made ten times faster both ways, it raises the growth a few cycles later from 0.068 to 0.23, the most of 54 tried that pile up no residue. Over the last 20 of 200 more cycles the mean growth is 0.23 with that haste, and 0.068 without."}}, "r²SCAN+rVV10": {"outcomes": {"50 to 425 °C": "no growth of HfN", "450 to 475 °C": "no growth of HfN, with solid C favoured", "500 to 600 °C": "self-limited growth, off the film's composition, with solid C favoured", "625 to 650 °C": "no growth of HfN, with solid C favoured"}, "°C": [100, 150, 200, 250, 300, 350, 400], "Hf in a cycle": [0, 0, 0, 0, 0, 0, 0.012], "N in a cycle": [0, 0.0063, 0, 0, 0, 0, 0.016], "Hf from the precursor alone": [0, 0, 0, 0, 0, 0, 0], "at_400_°C_where_the_cycles_give_no_growth": {"left_on_each_nm2": {"HfNI3*": 1.9, "NH*": 1.4, "I*": 0.12, "NH2*": 0.11}, "most_limiting_step": "H* + I* → HI(g), in the dose and purge of (CH3)2NNH2. Its barrier on the bare face is 3.54 eV. Made ten times faster both ways, it raises the growth a few cycles later from 0.012 to 0.05, the most of 40 tried that pile up no residue. Over the last 20 of 200 more cycles the mean growth is 0.05 with that haste, and 0.012 without."}}, "optB88-vdW": {"outcomes": {"50 to 425 °C": "no growth of HfN", "450 to 650 °C": "self-limited growth, off the film's composition, with solid C favoured"}, "°C": [100, 150, 200, 250, 300, 350, 400], "Hf in a cycle": [0, 0, 0, 0, 0, 0.026, 0.091], "N in a cycle": [0.0051, 0, 0, 0, 0, 0.035, 0.12], "Hf from the precursor alone": [0, 0, 0, 0, 0, 0, 0], "at_400_°C_where_the_cycles_give_no_growth": {"left_on_each_nm2": {"I*": 4.6, "CN*": 0.25, "NH*": 0.088}, "most_limiting_step": "H* + I* → HI(g), in the dose and purge of (CH3)2NNH2. Its barrier on the bare face is 3.18 eV. Made ten times faster both ways, it raises the growth a few cycles later from 0.091 to 0.17, the most of 52 tried that pile up no residue. Over the last 20 of 200 more cycles the mean growth is 0.17 with that haste, and 0.091 without."}}, "RPBE": {"outcomes": {"50 to 475 °C": "no growth of HfN", "500 to 650 °C": "self-limited growth, off the film's composition"}, "°C": [100, 150, 200, 250, 300, 350, 400], "Hf in a cycle": [0, 0, 0, 0, 0, 0.01, 0.023], "N in a cycle": [0, 0, 0.0074, 0, 0.0051, 0.013, 0.031], "Hf from the precursor alone": [0, 0, 0, 0, 0, 0, 0], "still_changing_in_the_last_cycle": "250 °C", "at_400_°C_where_the_cycles_give_no_growth": {"left_on_each_nm2": {"I*": 4.8, "NH*": 0.4}, "most_limiting_step": "H* + I* → HI(g), in the dose and purge of HfI4. Its barrier on the bare face is 2.68 eV. Made ten times faster both ways, it raises the growth a few cycles later from 0.023 to 0.12, the most of 31 tried that pile up no residue. Over the last 20 of 200 more cycles the mean growth is 0.12 with that haste, and 0.023 without."}}, "rev-vdW-DF2, if every adsorbate crowds every other": {"50 to 275 °C": "no growth of HfN", "300 to 550 °C": "self-limited growth, off the film's composition", "575 to 650 °C": "self-limited growth, off the film's composition, with solid C favoured"}, "rev-vdW-DF2, if a metal atom can join or leave the film with one halogen, as at a kink": {"50 to 325 °C": "no growth of HfN", "350 °C": "self-limited growth, off the film's composition", "375 to 425 °C": "no growth of HfN", "450 to 650 °C": "self-limited growth, off the film's composition, with solid C favoured"}}, "one_simulated_cycle": {"about": "Cycle 18 of rev-vdW-DF2's simulation at 450 °C, on each nm². Only the largest amounts are given.", "doses": [{"dose": "HfI4", "gases_given_off_less_taken_up": {"HfI4(g)": -0.19}, "left_after_its_purge": {"I*": 3.1, "CN*": 1.5, "HfI4*": 0.19}, "change_in_solids": {}}, {"dose": "(CH3)2NNH2", "gases_given_off_less_taken_up": {"(CH3)2NNH2(g)": -1400000, "CH3NCH2(g)": 1300000, "NH3(g)": 960000, "H2(g)": 600000, "N2(g)": 200000, "HCN(g)": 8000, "CH2NH(g)": 6400}, "left_after_its_purge": {"I*": 3.1, "CN*": 1.5}, "change_in_solids": {"Hf3N4(s)": 0.062}}]}, "simulated_window_up_to_400_°C": {"rev-vdW-DF2": "none", "r²SCAN+rVV10": "none", "optB88-vdW": "none", "RPBE": "none", "agreement": "No functional has one.", "rev-vdW-DF2, if every adsorbate crowds every other": "none", "rev-vdW-DF2, if the steps whose tops weren't found have no barrier": "none", "rev-vdW-DF2, if a metal atom can join or leave the film with one halogen, as at a kink": "none"}}